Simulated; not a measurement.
{"formula": "As2S3", "space_group": "P2_1/c", "property": "band gap", "method": {"name": "HSE06, without phonons or spin–orbit coupling, but for the values that name the coupling", "program": "dft", "known_error": "In our tests on 150 semiconductors to which it gave 1 to 4 eV, HSE06 missed the measured gap by 0.3 eV on average, and was up to about 1 eV too narrow in ionic ones."}, "notes": ["HSE06's band edges were sought on its k-mesh, at points where the ground state's bands lie at or near their edges, and where its own levels pointed to a narrower gap. So a place that symmetry doesn't fix is usually taken from those bands, and is only rough.", "Coordinates of k are in the reciprocal axes of the conventional cell."], "values": {"band_gap_eV": 2.72, "gap_type": "indirect", "valence_top_at": "zone-boundary point k = (0.5, 0, 0)", "conduction_bottom_at": "near k = (0.07, 0.29, −0.31)", "least_direct_gap_eV": 2.94, "least_direct_gap_at": "Γ", "band_gap_with_spin_orbit_eV": 2.72}, "measured": ["The measured band gap is 2.7 eV, an indirect gap, at an unstated temperature, taken here to be of the form with space group P2_1/c (quoted by Cuenca-Gotor et al., arXiv:1907.11227, 2019).", "A measured gap includes the effects of vibrations and of spin–orbit coupling, which usually narrow it, and an optical one is lower again by the exciton's binding. Where the gap is indirect, a value that isn't said to be direct or indirect may be the lowest direct gap.", "Measured: band gap 2.6 eV (monoclinic).", "Measured: band gap 2.7 eV (monoclinic alpha (orpiment), optical absorption).", "Measured: band gap 2.5 eV (monoclinic).", "Measured on As2S3 (phase not stated): smallest direct gap 2.9 eV (single crystal, optical absorption and reflectivity).", "Measured on As2S3 (phase not stated): smallest direct gap 2.9 eV (single crystal, 10 K, strong direct-transition edge, optical absorption).", "Measured on As2S3 (phase not stated): smallest direct gap 2.8 eV (single crystal, absorption)."], "structure": {"cell": {"a": 4.28, "b": 9.634, "c": 12.196, "beta": 110.06}, "sites": [["As", "4e", 0.0988, 0.3074, 0.2342], ["As", "4e", 0.3759, 0.179, 0.0129], ["S", "4e", 0.0572, 0.706, 0.1224], ["S", "4e", 0.1669, 0.1027, 0.1516], ["S", "4e", 0.3868, 0.6222, 0.9006]], "relaxed_in": "r²SCAN+rVV10", "starting_structure": "a measured one from the Crystallography Open Database"}, "ground_state": {"method": "r²SCAN+rVV10", "program": "dft", "energy_above_hull_meV_per_atom": 0, "band_gap_eV": 2.08, "magnetic_order": "none"}, "notes_on_the_results": {"notes": ["Spin–orbit coupling doesn't change the gap in r²SCAN on this structure, and so is taken not to change HSE06's."]}, "run_times": {"this_property": ["HSE06 single point with band energies (20 atoms, 24 k-points, bands at 1 k-point): 4.2 min on 16 vCPUs (Intel Xeon).", "r²SCAN single point (20 atoms, 20 k-points): 15 s on 4 vCPUs (Intel Xeon).", "r²SCAN single point (20 atoms, 84 k-points): 9 s on 16 vCPUs (Intel Xeon).", "r²SCAN single point with band energies, 3 runs (20 atoms, 20 k-points): from 7 s (bands at 37 k-points) to 15 s (bands at 72 k-points) on 16 vCPUs, summing to 33 s.", "r²SCAN+SOC single point with band energies (20 atoms, 20 k-points, with a search for the band edges): 16 min on 16 vCPUs (AMD EPYC).", "Together these used 5.7 vCPU-hours.", "Of these, the runs added for a study of the band edges with spin–orbit coupling used 4.6 vCPU-hours."]}}